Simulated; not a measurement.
{"formula": "Rb4V6O12(TeO6)(TeO3)2", "space_group": "R-3c", "property": "band gap", "method": {"name": "HSE06, without phonons or spin–orbit coupling, but for the values that name the coupling", "program": "dft"}, "notes": ["The change that spin–orbit coupling makes to the gap is from HSE06 made self-consistent with it."], "values": {"band_gap_eV": 4.03, "gap_type": "direct", "valence_top_at": "Γ", "conduction_bottom_at": "Γ", "least_direct_gap_eV": 4.03, "band_gap_with_spin_orbit_eV": 4.03, "least_direct_gap_with_spin_orbit_eV": 4.03}, "structure": {"cell": {"a": 9.734, "c": 44.521}, "sites": [["Rb", "6b", 0, 0, 0], ["Rb", "18e", 0.4049, 0, 0.25], ["V", "36f", 0.0242, 0.299, 0.7957], ["Te", "6a", 0, 0, 0.25], ["Te", "12c", 0, 0, 0.1508], ["O", "36f", 0.0098, 0.1636, 0.3749], ["O", "36f", 0.0158, 0.2507, 0.6693], ["O", "36f", 0.0493, 0.2475, 0.4476], ["O", "36f", 0.0902, 0.1836, 0.2753]], "relaxed_in": "r²SCAN", "starting_structure": "a measured one from the Crystallography Open Database"}, "ground_state": {"method": "r²SCAN", "program": "dft", "energy_above_hull_meV_per_atom": 0, "band_gap_eV": 3.07, "band_gap_with_spin_orbit_eV": 3.08, "magnetic_order": "none"}, "notes_on_the_results": {"on_the_method": {"known_error": "In our tests on 35 oxides of early transition metals to which it gave over 4 eV, HSE06's gap was always wider than the measured one, mostly an edge of absorption, by 1.0 eV on average."}}, "run_times": {"this_property": ["HSE06 single point with band energies (74 atoms, 4 k-points, bands at 2 k-points): 95 s on 32 vCPUs (Intel Xeon).", "HSE06 single point (74 atoms, 4 k-points): 28 s on 32 vCPUs (Intel Xeon).", "HSE06+SOC single point (74 atoms, 4 k-points): 2.3 min on 32 vCPUs (AMD EPYC).", "Together these used 2.3 vCPU-hours."]}}